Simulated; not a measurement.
{"formula": "La3Y5O12", "space_group": "P1", "property": "electronic permittivity and Born charges", "method": {"name": "HSE06 perturbation theory, with the ions held, on the structure from r²SCAN", "program": "dft", "known_error": "In our tests of HSE06 on 19 crystals without moments, the electronic permittivity was typically 2% from the measured one, and at worst 35% too low."}, "notes": ["The indices and the reflectance, at normal incidence, hold well below the gap and above the vibrations, and the polarisability is by Clausius and Mossotti's relation. A single permittivity is a mean over directions, and the single index and the reflectance follow from the mean electronic permittivity. The principal indices are listed lowest first, and the birefringence is their spread.", "Tensors have x along a and y in the plane of a and b, and a Born tensor is that of the atom at its site's listed position, with a row for each direction of the field. An element's sites are numbered in the structure's order.", "The structure's stability wasn't tested in HSE06.", "The remaining notes are on the crystal's structure and ground state.", "The gap in r²SCAN is typically 20 to 30% too narrow, by our tests."], "values": {"electronic_permittivity": 3.64, "refractive_index": 1.91, "principal_refractive_indices": [1.906, 1.908, 1.909], "birefringence": 0.003, "reflectance_below_the_gap": 0.097, "electronic_polarisability_Å3_per_formula_unit": 36.2, "electronic_permittivity_tensor": [[3.64, 0, 0], [0, 3.64, 0], [0, 0, 3.64]], "born_charges_e": [{"site": "La1", "mean": 3.9, "tensor": [[3.57, -0.26, -0.09], [-0.25, 4.14, -0.39], [-0.1, -0.38, 4.01]]}, {"site": "La2", "mean": 3.92, "tensor": [[3.65, 0.18, -0.16], [0.15, 3.76, 0.11], [-0.09, 0.08, 4.36]]}, {"site": "La3", "mean": 3.91, "tensor": [[3.66, 0.08, 0.22], [0.04, 4.26, 0.23], [0.19, 0.22, 3.81]]}, {"site": "La4", "mean": 3.88, "tensor": [[3.59, 0.07, 0.2], [0.08, 4.3, 0.2], [0.16, 0.17, 3.74]]}, {"site": "La5", "mean": 3.9, "tensor": [[4.21, 0.02, 0.33], [0.02, 3.44, 0.21], [0.34, 0.21, 4.06]]}, {"site": "La6", "mean": 3.91, "tensor": [[4.16, 0.22, -0.16], [0.26, 3.78, -0.27], [-0.16, -0.23, 3.8]]}, {"site": "Y1", "mean": 3.6, "tensor": [[3.86, 0.01, 0.31], [-0.04, 3.33, 0.04], [0.3, 0.06, 3.62]]}, {"site": "Y2", "mean": 3.73, "tensor": [[2.83, -0.05, 0.02], [-0.04, 4.23, -0.02], [0.02, 0.08, 4.14]]}, {"site": "Y3", "mean": 3.75, "tensor": [[4.07, 0.43, 0.03], [0.42, 2.98, -0.06], [-0.11, -0.06, 4.2]]}, {"site": "Y4", "mean": 3.58, "tensor": [[3.36, 0.03, -0.21], [0.03, 3.41, 0.16], [-0.18, 0.14, 3.97]]}, {"site": "Y5", "mean": 3.6, "tensor": [[3.37, -0.17, 0.01], [-0.11, 3.74, -0.31], [0.06, -0.34, 3.68]]}, {"site": "Y6", "mean": 3.58, "tensor": [[3.77, -0.27, -0.18], [-0.27, 3.59, 0.14], [-0.21, 0.16, 3.38]]}, {"site": "Y7", "mean": 3.57, "tensor": [[3.86, 0.28, -0.16], [0.27, 3.44, -0.21], [-0.14, -0.17, 3.42]]}, {"site": "Y8", "mean": 3.76, "tensor": [[4.07, -0.16, -0.45], [-0.28, 3.91, -0.52], [-0.35, -0.55, 3.31]]}, {"site": "Y9", "mean": 3.74, "tensor": [[4.04, -0.25, 0.36], [-0.12, 3.84, 0.61], [0.38, 0.56, 3.35]]}, {"site": "Y10", "mean": 3.6, "tensor": [[3.85, -0.25, -0.05], [-0.24, 3.68, 0.04], [-0.13, 0.06, 3.28]]}, {"site": "O1", "mean": -2.52, "tensor": [[-2.42, 0, -0.3], [0.01, -2.35, -0.09], [-0.29, -0.02, -2.79]]}, {"site": "O2", "mean": -2.58, "tensor": [[-2.53, 0.28, 0.08], [0.25, -2.8, -0.3], [0.08, -0.26, -2.41]]}, {"site": "O3", "mean": -2.46, "tensor": [[-2.3, 0, -0.02], [-0.09, -2.83, 0.07], [0.02, 0.04, -2.24]]}, {"site": "O4", "mean": -2.48, "tensor": [[-2.78, 0.11, 0.32], [0.09, -2.35, 0.02], [0.23, 0.04, -2.3]]}, {"site": "O5", "mean": -2.45, "tensor": [[-2.75, -0.26, -0.09], [-0.17, -2.37, -0.01], [-0.04, -0.02, -2.25]]}, {"site": "O6", "mean": -2.59, "tensor": [[-2.59, 0.24, -0.13], [0.29, -2.74, 0.2], [-0.1, 0.17, -2.43]]}, {"site": "O7", "mean": -2.5, "tensor": [[-2.48, 0.28, -0.03], [0.36, -2.67, 0.26], [-0.03, 0.25, -2.33]]}, {"site": "O8", "mean": -2.58, "tensor": [[-2.87, 0.09, 0.3], [0.13, -2.42, 0.02], [0.24, 0.02, -2.43]]}, {"site": "O9", "mean": -2.47, "tensor": [[-2.71, -0.23, -0.03], [-0.16, -2.44, 0.01], [0.02, -0.01, -2.27]]}, {"site": "O10", "mean": -2.45, "tensor": [[-2.26, -0.03, 0], [-0.1, -2.82, 0.02], [0.01, -0.02, -2.28]]}, {"site": "O11", "mean": -2.5, "tensor": [[-2.49, -0.06, -0.3], [-0.07, -2.14, -0.1], [-0.28, -0.05, -2.88]]}, {"site": "O12", "mean": -2.41, "tensor": [[-2.4, 0.21, 0.12], [0.23, -2.61, -0.24], [0.09, -0.15, -2.24]]}, {"site": "O13", "mean": -2.49, "tensor": [[-2.84, 0.21, -0.23], [0.14, -2.3, -0.03], [-0.24, -0.02, -2.33]]}, {"site": "O14", "mean": -2.48, "tensor": [[-2.49, -0.07, 0.23], [-0.12, -2.2, 0.05], [0.27, -0.02, -2.74]]}, {"site": "O15", "mean": -2.48, "tensor": [[-2.44, -0.21, 0.12], [-0.19, -2.57, 0.13], [0.12, 0.22, -2.43]]}, {"site": "O16", "mean": -2.46, "tensor": [[-2.43, -0.17, -0.11], [-0.2, -2.58, -0.18], [-0.18, -0.23, -2.37]]}, {"site": "O17", "mean": -2.56, "tensor": [[-2.2, 0.03, 0.03], [0.05, -2.58, -0.28], [0.05, -0.31, -2.91]]}, {"site": "O18", "mean": -2.49, "tensor": [[-2.16, 0.05, -0.02], [0.05, -2.46, 0.31], [-0.04, 0.28, -2.86]]}, {"site": "O19", "mean": -2.45, "tensor": [[-2.38, 0.02, 0], [0.04, -2.32, 0.26], [-0.09, 0.22, -2.64]]}, {"site": "O20", "mean": -2.54, "tensor": [[-2.49, -0.25, -0.17], [-0.24, -2.61, -0.25], [-0.24, -0.27, -2.51]]}, {"site": "O21", "mean": -2.41, "tensor": [[-2.19, -0.03, 0.02], [0.02, -2.37, -0.23], [0.1, -0.26, -2.69]]}, {"site": "O22", "mean": -2.56, "tensor": [[-2.56, -0.08, 0.22], [-0.1, -2.23, 0.03], [0.29, 0.02, -2.87]]}, {"site": "O23", "mean": -2.51, "tensor": [[-2.74, 0.17, -0.19], [0.1, -2.38, 0.08], [-0.13, 0.07, -2.42]]}, {"site": "O24", "mean": -2.53, "tensor": [[-2.42, -0.22, 0.17], [-0.22, -2.68, 0.27], [0.16, 0.34, -2.5]]}]}, "structure": {"cell": {"a": 9.408, "b": 9.441, "c": 9.445, "alpha": 109.57, "beta": 109.27, "gamma": 109.32}, "sites": [["La", "1a", 0, 0, 0], ["La", "1a", 0.0273, 0.7492, 0.2207], ["La", "1a", 0.2251, 0.9698, 0.6977], ["La", "1a", 0.2866, 0.4686, 0.254], ["La", "1a", 0.5058, 0.9419, 0.4379], ["La", "1a", 0.7777, 0.4645, 0.7449], ["Y", "1a", 0.0022, 0.4958, 0.5035], ["Y", "1a", 0.2469, 0.2236, 0.4767], ["Y", "1a", 0.2548, 0.7129, 0.9662], ["Y", "1a", 0.468, 0.6835, 0.724], ["Y", "1a", 0.5, 0.4378, 0.9396], ["Y", "1a", 0.5421, 0.2554, 0.2214], ["Y", "1a", 0.7157, 0.9709, 0.1839], ["Y", "1a", 0.7513, 0.2195, 0.9732], ["Y", "1a", 0.7532, 0.7172, 0.4664], ["Y", "1a", 0.9682, 0.1847, 0.7167], ["O", "1a", 0.0151, 0.2586, 0.9928], ["O", "1a", 0.022, 0.7472, 0.9556], ["O", "1a", 0.0258, 0.4427, 0.7256], ["O", "1a", 0.2104, 0.4478, 0.4688], ["O", "1a", 0.2231, 0.2382, 0.7197], ["O", "1a", 0.2451, 0.6814, 0.1925], ["O", "1a", 0.2619, 0.7468, 0.7418], ["O", "1a", 0.2917, 0.0027, 0.4836], ["O", "1a", 0.2969, 0.2114, 0.246], ["O", "1a", 0.4805, 0.9882, 0.1924], ["O", "1a", 0.4921, 0.1882, 0.9511], ["O", "1a", 0.4953, 0.6878, 0.9842], ["O", "1a", 0.5096, 0.4567, 0.701], ["O", "1a", 0.5253, 0.4937, 0.2019], ["O", "1a", 0.5347, 0.7277, 0.5227], ["O", "1a", 0.7065, 0.9496, 0.9294], ["O", "1a", 0.7193, 0.1854, 0.7108], ["O", "1a", 0.7424, 0.4787, 0.4911], ["O", "1a", 0.7683, 0.9591, 0.4349], ["O", "1a", 0.7707, 0.4805, 0.0073], ["O", "1a", 0.798, 0.2522, 0.2419], ["O", "1a", 0.9768, 0.9456, 0.7268], ["O", "1a", 0.98, 0.9919, 0.2482], ["O", "1a", 0.9807, 0.6994, 0.435]], "relaxed_in": "r²SCAN", "starting_structure": "a guess, made by putting other elements into another crystal's structure, and relaxing or resizing it with learned potentials"}, "ground_state": {"method": "r²SCAN", "program": "dft", "energy_above_hull_meV_per_atom": 26, "magnetic_order": "none"}, "run_times": {"this_property": ["HSE06 single point (40 atoms, 8 k-points): 51 s on 16 vCPUs (AMD EPYC).", "HSE06 DFPT permittivity and Born charges with their ground state (40 atoms, 8 k-points, further k-points of its own for the field's response): 2.6 min on 32 vCPUs (AMD EPYC).", "Together these used 97 vCPU-minutes."]}}